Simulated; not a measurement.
{"series": "Core levels after a step on W(110), with half a layer of O in threefold hollows (2×1): TiL₄ dissociates at its bond to L", "what_changes": "the ligand L", "about": "These values are gathered from the members' own records, and the series may have further members that aren't given here. A pair of members is compared in the methods that have both. The methods disagree on it if two put it in opposite orders, each by more than any stated margin, and it's otherwise too close to tell if one is within that margin. Signs are counted likewise. A percentage is null where the mean size is within the margin. Agreement between methods doesn't show that they're right.", "quantities": [{"quantity": "Ti 2p3/2 binding energy from the Fermi level, in eV", "methods_and_checks": ["Plane-wave PAW DFT in VASP 6.6.1, as the difference of total energies with and without a core hole, corrected on a surface for the hole's periodic images. Each functional takes the same structure, which r²SCAN+rVV10 in our DFT code relaxed, mostly from a learned potential's proposal. Each element's binding energies are tied to one measured line, so the functionals' agreement on their size shows little, and it's their changes between members that test them. The runs have a frozen core, and on our test molecules r²SCAN's 2p shifts of Al, Si, P and S were on average 6 to 7% larger than all-electron PySCF's, by up to 0.6 eV, and some metals' were off by as large a share or more. A small shift whose initial- and final-state parts nearly cancel can be off by a larger one. A member with unlike atoms of an element gives the sort that its note names. Unless the quantity names an element, that atom can be of another element from one member to the next, as the one that binds comes first. Outside metals each face has its own zero, its vacuum level, so a change of binding energy between faces includes that of their potentials, and spectra wouldn't show it as it stands. Members can differ in their site and coverage, and their own records have the known errors."], "members": [{"member": "Cl", "note": "2p3/2 of Ti in Cl3Ti, bonded to 3 Cl, and to 2 O of the surface; its own record has a doubt; its sort is unchecked against measurements. The runs have no spin, and for such a Ti cases with and without spin compare poorly.", "RPBE": 455.46, "PBEsol": 455.43}, {"member": "NMe₂", "note": "2p3/2 of Ti in C6H18N3Ti, bonded to 3 N, and to 2 O of the surface; its own record has a doubt; its sort is unchecked against measurements. The runs have no spin, and for such a Ti cases with and without spin compare poorly.", "RPBE": 455.22, "PBEsol": 455.16}]}, {"quantity": "shift from the substrate's own line, of a surface atom that the species has changed, in eV", "methods_and_checks": ["Plane-wave PAW DFT in VASP 6.6.1, as the difference of total energies with and without a core hole, corrected on a surface for the hole's periodic images. Each functional takes the same structure, which r²SCAN+rVV10 in our DFT code relaxed, mostly from a learned potential's proposal. Each element's binding energies are tied to one measured line, so the functionals' agreement on their size shows little, and it's their changes between members that test them. The runs have a frozen core, and on our test molecules r²SCAN's 2p shifts of Al, Si, P and S were on average 6 to 7% larger than all-electron PySCF's, by up to 0.6 eV, and some metals' were off by as large a share or more. A small shift whose initial- and final-state parts nearly cancel can be off by a larger one. A member with unlike atoms of an element gives the sort that its note names. Unless the quantity names an element, that atom can be of another element from one member to the next, as the one that binds comes first. Outside metals each face has its own zero, its vacuum level, so a change of binding energy between faces includes that of their potentials, and spectra wouldn't show it as it stands. Members can differ in their site and coverage, and their own records have the known errors."], "members": [{"member": "Cl", "note": "4f7/2 of surface W bonded to O and 10 W, and to Cl of the species; its sort is unchecked against measurements", "r²SCAN": 0.14, "RPBE": 0.12, "PBEsol": 0.12}, {"member": "NMe₂", "note": "4f7/2 of surface W bonded to O and 10 W, and to N of the species; its sort is unchecked against measurements", "r²SCAN": 0.14, "RPBE": 0.13, "PBEsol": 0.14}], "agreement": {"margin": 0.1, "all methods": {"on_each_member's_sign": {"agree": 2, "disagree": 0}, "on_each_pair's_order": {"agree": 0, "disagree": 0, "too_close_to_tell": 1}}, "RPBE against r²SCAN": {"on_each_member's_sign": {"agree": 2, "disagree": 0}, "on_each_pair's_order": {"agree": 0, "disagree": 0, "too_close_to_tell": 1}, "mean_difference": -0.015, "mean_absolute_difference_as_percent_of_the_mean_size": 10.7, "mean_absolute_difference_in_changes_between_members_as_percent_of_their_mean_size": null}, "PBEsol against r²SCAN": {"on_each_member's_sign": {"agree": 2, "disagree": 0}, "on_each_pair's_order": {"agree": 0, "disagree": 0, "too_close_to_tell": 1}, "mean_difference": -0.01, "mean_absolute_difference_as_percent_of_the_mean_size": 7.1, "mean_absolute_difference_in_changes_between_members_as_percent_of_their_mean_size": null}}}]}